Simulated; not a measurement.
{"material": "amorphous SiO₂/largely crystalline HfO₂ with an oxide layer of 50% Ge and 50% Pm", "family": "dipole layers between amorphous silica and largely crystalline hafnia", "design": {"dopant": "Pm", "codopant": "Ge", "share": 50}, "added_cations_1e14_per_cm2": {"Ge": 3.63, "Pm": 3.63}, "method": "Learned potentials made this structure. NEP89 quenched the two films, and PET-MAD relaxed them, and then, with every mass set to 25 u, melted the middle of the stack at 5000 K, held it at 3200 K for 4.5 ps, cooled it to 1400 K in 9 ps and then to 100 K, and relaxed it. r²SCAN in our DFT code at 500 eV (PAW, Γ point, dipole correction) then relaxed it for up to 12 steps, towards 0.12 eV/Å. Atoms tagged 0 stayed where the potentials put them, and those tagged 2 moved as one body. The undoped stacks' and crystalline oxides' values were calculated beforehand in our DFT code, with the same PAW files. A threshold shift is the vacuum step of a blank, which is the same stack with a layer of HfO₂, less this stack's. The learned potential is poor for open 4f shells, so it melted La in place of Pm, and only the DFT relaxation tells the two apart. There Pm is trivalent, with its 4f electrons held in the core, so their levels are left out of the gap.", "check_against_measurements": "This method missed its check: for six elements, differences between mean shifts were 0.32 V off, where 0.25 was allowed and predicting no change gives 0.44. That supports a large change's direction, and not its size. The other quantities are unchecked. No measured shift was compared for Ge. No measured shift was compared for Pm.", "limits": "There is no silicon channel, gate metal or fixed charge, and the layer was put at the interface by hand. The potentials have no explicit long-range electrostatics. PET-MAD's energies favour large dipoles more than r²SCAN's do, so it probably exaggerates differences between layers. The slab's free faces can set its gap. The melt's height is fixed by an assumed volume for each oxide, which the added thickness mostly repeats.", "note": "This is one small glass. Its step scatters from glass to glass by 0.6 to 1.2 V, depending on the layer, so only the mean of many is a prediction. A state's shares are as our DFT code divides it among the atoms, and another division would give other shares.", "caution": "Some of these results are doubtful; see the notes after them.", "zero_of_the_shifts": "The blank only adds HfO₂ to HfO₂, which should shift nothing, yet its vacuum step lies 0.26 ± 0.05 V from that of the stack with no layer, for an unknown cause. So the zero of these shifts is unsure by about that much, and those from the blank were mostly more negative than the measured ones. This layer's mean shift is negative from the blank and positive from the stack with no layer, so the calculation doesn't show which way it moves a threshold.", "threshold_shift_of_all_cells_V": {"mean": -0.233, "standard_error": 0.072, "cells": 126, "mean_from_the_stack_with_no_layer": 0.036}, "r2SCAN": {"vacuum_step_hafnia_less_silica_eV": -2.015, "slab_gap_eV": 4.042, "highest_filled_state_shares": {"O": 0.96, "Si": 0.02, "Hf": 0.01, "Pm": 0.01, "Ge": 0.01}, "lowest_empty_state_shares": {"O": 0.46, "Si": 0.01, "Hf": 0.42, "Pm": 0.04, "Ge": 0.07}, "threshold_shift_V": 0.633, "largest_force_left_eV_per_angstrom": 0.889, "dopants": {"Ge": {"effective_coordination_number": 3.89, "oxygen_bond_angstrom": 1.759, "share_of_its_oxygens_on_Si": 0.27, "share_of_its_oxygens_on_Hf": 0.4}, "Pm": {"effective_coordination_number": 4.73, "oxygen_bond_angstrom": 2.355, "share_of_its_oxygens_on_Si": 0.5, "share_of_its_oxygens_on_Hf": 0.39}}, "Si_O_Si_bridges": 42, "oxygens_on_one_Si": 12, "O_O_bonds": 0}, "structure_from_the_learned_potentials": {"cell_angstrom": [10.5, 10.5, 29.0], "elements": "O O O O O O O O Si O Si O O O Si O Si O O Si O Si O O Si Si Si O O O Si O O O Si O Si O O O Si O O O O O O O O Si Si Si Si O Si O O O O Si O O Si O Si O Si O O O Si Si Hf O O Hf Hf O O O O Hf O O O O O Hf O Hf O O O O Hf O O Hf O Hf O Hf O O O O O O Hf O O O O Hf Hf Hf O Hf O O Hf O O O Hf O Hf O O O Hf Hf O O Hf O Hf O O O Hf O Hf O Pm O Ge O O Pm Ge O O O O O O O O O Ge O Pm Pm Ge O", "tags": "0010101011011011001010000001111001010101011010001010001011110011101010112121222212122121111211212112121222112222121121221121221221221121111212111111111111111111111111", "positions_angstrom": [[5.346, 7.885, 5.421], [6.791, 5.822, 5.822], [1.814, 9.84, 13.647], [0.037, 2.566, 6.637], [5.171, 5.488, 11.267], [3.437, 4.273, 8.056], [0.384, 7.794, 13.867], [1.665, 0.792, 5.669], [6.206, 10.45, 11.865], [9.509, 1.266, 12.869], [1.586, 2.216, 6.431], [7.47, 4.96, 10.043], [1.486, 9.655, 9.773], [2.336, 8.826, 7.167], [7.593, 9.959, 9.177], [4.098, 3.202, 12.595], [7.77, 0.373, 6.269], [4.191, 5.452, 5.797], [6.206, 2.988, 11.129], [1.474, 7.513, 7.644], [4.809, 0.819, 11.753], [8.383, 5.905, 6.091], [7.542, 0.557, 7.865], [5.347, 9.317, 7.617], [9.937, 8.491, 5.881], [5.214, 8.133, 8.732], [2.143, 9.734, 5.806], [10.224, 3.48, 11.558], [5.775, 8.857, 12.035], [3.995, 8.368, 9.776], [10.465, 10.04, 10.272], [5.153, 6.782, 7.816], [8.458, 3.424, 7.956], [8.291, 2.219, 15.202], [2.932, 2.97, 8.871], [7.063, 0.217, 10.51], [5.375, 6.476, 6.219], [7.797, 8.205, 13.503], [8.534, 5.994, 7.716], [2.217, 8.078, 11.76], [9.028, 3.075, 6.458], [7.128, 4.628, 12.867], [10.01, 4.998, 9.504], [8.937, 9.77, 5.97], [1.633, 3.439, 9.72], [9.098, 7.178, 5.344], [3.725, 9.862, 5.365], [1.899, 6.135, 6.864], [9.197, 9.622, 9.361], [8.52, 4.809, 8.826], [6.208, 8.165, 13.445], [2.922, 4.879, 6.625], [5.168, 9.394, 5.989], [10.449, 7.977, 7.335], [0.992, 8.725, 12.717], [0.84, 8.941, 5.102], [6.752, 8.508, 9.276], [10.463, 1.131, 10.471], [10.366, 9.286, 11.72], [0.056, 1.95, 11.868], [6.382, 10.398, 5.556], [2.355, 1.893, 7.817], [2.403, 8.354, 10.142], [4.015, 2.391, 9.87], [6.499, 4.589, 11.306], [8.192, 1.866, 5.761], [4.704, 2.391, 11.325], [2.261, 3.598, 5.833], [1.765, 7.199, 9.201], [8.988, 4.465, 5.606], [0.614, 4.409, 10.536], [6.911, 5.405, 14.302], [3.988, 2.447, 23.473], [9.351, 2.047, 17.977], [2.698, 4.2, 23.843], [9.02, 7.96, 15.042], [1.322, 4.199, 22.373], [0.2, 9.449, 22.077], [7.98, 5.942, 21.882], [7.974, 9.444, 21.882], [6.859, 5.896, 18.054], [3.984, 9.447, 23.474], [9.196, 4.369, 19.157], [5.453, 5.948, 22.075], [5.138, 7.697, 23.894], [4.528, 5.66, 18.806], [2.726, 9.447, 21.891], [2.82, 6.046, 19.751], [0.787, 4.457, 16.115], [7.986, 5.782, 19.781], [1.924, 6.354, 17.915], [7.944, 7.696, 23.835], [9.304, 0.737, 20.115], [2.041, 4.223, 20.138], [1.321, 7.7, 22.375], [1.609, 2.077, 18.158], [2.693, 0.697, 23.845], [2.788, 9.454, 19.801], [3.72, 4.372, 16.568], [3.99, 5.947, 23.471], [4.031, 7.886, 19.789], [6.573, 4.199, 22.368], [1.575, 1.858, 12.496], [10.385, 7.7, 23.898], [5.14, 4.198, 23.896], [2.696, 7.7, 23.846], [5.296, 9.048, 14.509], [9.198, 7.47, 19.604], [9.233, 9.447, 23.466], [2.73, 5.951, 21.89], [0.202, 2.449, 22.077], [5.449, 9.449, 22.078], [5.783, 0.478, 16.466], [9.234, 2.448, 23.467], [8.132, 9.467, 19.74], [2.775, 2.357, 19.626], [5.136, 0.698, 23.898], [5.686, 1.046, 18.441], [7.943, 0.7, 23.831], [10.383, 0.698, 23.895], [0.241, 7.848, 18.392], [6.812, 0.911, 20.128], [7.946, 4.2, 23.844], [1.485, 7.675, 20.184], [6.566, 0.699, 22.366], [7.976, 2.456, 21.883], [0.168, 0.737, 18.59], [0.205, 5.95, 22.082], [10.387, 4.197, 23.897], [4.0, 0.458, 19.404], [1.319, 0.699, 22.373], [9.234, 5.946, 23.469], [6.485, 9.496, 18.546], [6.781, 7.632, 20.248], [6.568, 7.699, 22.365], [6.871, 0.526, 13.208], [5.607, 7.534, 18.567], [9.546, 9.526, 18.257], [0.603, 1.459, 15.143], [2.728, 2.445, 21.891], [5.448, 4.311, 17.556], [5.45, 2.449, 22.077], [8.215, 2.562, 19.66], [6.861, 4.149, 20.307], [5.685, 1.981, 14.391], [1.53, 0.636, 20.269], [9.416, 1.049, 14.594], [2.684, 6.418, 15.104], [5.808, 6.599, 13.863], [9.176, 3.936, 16.526], [1.959, 1.141, 14.041], [6.258, 4.393, 15.472], [1.52, 5.378, 11.437], [0.006, 7.537, 16.489], [7.33, 8.256, 16.315], [8.313, 5.904, 14.96], [3.474, 1.226, 14.799], [6.854, 2.749, 18.0], [4.473, 2.793, 18.625], [1.618, 9.426, 18.112], [5.91, 9.237, 16.146], [9.35, 9.921, 15.153], [3.369, 5.476, 12.626], [2.222, 8.51, 15.685], [2.243, 5.284, 16.395], [4.564, 8.406, 17.019]]}, "structure_after_r2SCAN": {"cell_angstrom": [10.5, 10.5, 29.0], "elements": "O O O O O O O O Si O Si O O O Si O Si O O Si O Si O O Si Si Si O O O Si O O O Si O Si O O O Si O O O O O O O O Si Si Si Si O Si O O O O Si O O Si O Si O Si O O O Si Si Hf O O Hf Hf O O O O Hf O O O O O Hf O Hf O O O O Hf O O Hf O Hf O Hf O O O O O O Hf O O O O Hf Hf Hf O Hf O O Hf O O O Hf O Hf O O O Hf Hf O O Hf O Hf O O O Hf O Hf O Pm O Ge O O Pm Ge O O O O O O O O O Ge O Pm Pm Ge O", "tags": "0010101011011011001010000001111001010101011010001010001011110011101010112121222212122121111211212112121222112222121121221121221221221121111212111111111111111111111111", "positions_angstrom": [[5.346, 7.885, 5.421], [6.791, 5.822, 5.822], [1.836, 9.65, 13.672], [0.037, 2.566, 6.637], [5.101, 5.488, 11.173], [3.437, 4.273, 8.056], [0.236, 7.615, 13.606], [1.665, 0.792, 5.669], [6.181, 10.481, 11.845], [9.705, 1.11, 12.959], [1.586, 2.216, 6.431], [7.346, 4.985, 9.899], [1.525, 9.655, 9.739], [2.336, 8.826, 7.167], [7.595, 9.968, 9.174], [4.083, 3.245, 12.624], [7.77, 0.373, 6.269], [4.191, 5.452, 5.797], [6.17, 3.012, 11.15], [1.474, 7.513, 7.644], [4.794, 0.881, 11.819], [8.383, 5.905, 6.091], [7.542, 0.557, 7.865], [5.347, 9.317, 7.617], [9.937, 8.491, 5.881], [5.214, 8.133, 8.732], [2.143, 9.734, 5.806], [10.362, 3.419, 11.694], [5.733, 8.896, 12.0], [4.006, 8.376, 9.767], [10.511, 10.046, 10.256], [5.153, 6.782, 7.816], [8.458, 3.424, 7.956], [8.633, 2.426, 15.092], [2.932, 2.97, 8.871], [7.027, 0.246, 10.487], [5.375, 6.476, 6.219], [7.798, 8.204, 13.424], [8.534, 5.994, 7.716], [2.285, 8.017, 11.72], [9.028, 3.075, 6.458], [7.261, 4.767, 12.619], [9.949, 4.944, 9.617], [8.937, 9.77, 5.97], [1.631, 3.435, 9.726], [9.098, 7.178, 5.344], [3.725, 9.862, 5.365], [1.899, 6.135, 6.864], [9.205, 9.669, 9.385], [8.52, 4.809, 8.826], [6.228, 8.144, 13.353], [2.922, 4.879, 6.625], [5.168, 9.394, 5.989], [10.449, 7.977, 7.335], [1.035, 8.601, 12.659], [0.84, 8.941, 5.102], [6.758, 8.516, 9.277], [10.552, 1.126, 10.514], [10.454, 9.27, 11.68], [0.173, 1.874, 11.943], [6.382, 10.398, 5.556], [2.355, 1.893, 7.817], [2.422, 8.343, 10.109], [4.0, 2.377, 9.876], [6.446, 4.63, 11.187], [8.192, 1.866, 5.761], [4.667, 2.432, 11.326], [2.261, 3.598, 5.833], [1.765, 7.188, 9.194], [8.988, 4.465, 5.606], [0.628, 4.381, 10.588], [6.992, 5.427, 14.073], [4.555, 2.678, 23.065], [9.895, 2.347, 17.564], [3.266, 4.431, 23.435], [9.192, 7.895, 14.847], [1.89, 4.43, 21.965], [0.768, 9.68, 21.669], [8.547, 6.173, 21.474], [8.542, 9.675, 21.474], [7.362, 5.991, 17.71], [4.552, 9.678, 23.066], [9.749, 4.626, 18.713], [6.021, 6.179, 21.667], [5.706, 7.928, 23.486], [4.971, 5.965, 18.301], [3.294, 9.678, 21.482], [3.303, 6.314, 19.344], [1.169, 4.539, 15.736], [8.535, 6.01, 19.382], [2.375, 6.639, 17.48], [8.512, 7.927, 23.427], [9.862, 0.975, 19.625], [2.545, 4.462, 19.739], [1.889, 7.931, 21.967], [2.206, 2.273, 17.689], [3.261, 0.928, 23.437], [3.335, 9.651, 19.313], [4.03, 4.536, 16.278], [4.558, 6.178, 23.063], [4.543, 8.072, 19.492], [7.141, 4.43, 21.96], [1.681, 1.742, 12.618], [10.952, 7.931, 23.49], [5.708, 4.429, 23.488], [3.264, 7.931, 23.438], [5.39, 9.037, 14.508], [9.725, 7.749, 19.35], [9.8, 9.678, 23.058], [3.297, 6.182, 21.482], [0.77, 2.681, 21.669], [6.016, 9.681, 21.67], [6.156, 0.76, 16.17], [9.802, 2.68, 23.059], [8.706, 9.741, 19.339], [3.247, 2.566, 19.242], [5.704, 0.93, 23.49], [6.207, 1.297, 18.184], [8.51, 0.931, 23.423], [10.95, 0.929, 23.487], [0.646, 8.023, 17.998], [7.381, 1.175, 19.799], [8.513, 4.432, 23.436], [1.999, 7.91, 19.779], [7.133, 0.93, 21.958], [8.544, 2.687, 21.475], [0.71, 0.975, 18.001], [0.773, 6.181, 21.674], [10.955, 4.428, 23.489], [4.542, 0.727, 19.165], [1.887, 0.93, 21.965], [9.802, 6.177, 23.061], [7.014, 9.807, 18.242], [7.298, 7.819, 19.826], [7.136, 7.93, 21.957], [6.86, 0.549, 13.188], [6.152, 7.728, 18.18], [10.054, 9.737, 17.824], [0.748, 1.109, 15.356], [3.296, 2.676, 21.483], [5.85, 4.482, 17.213], [6.018, 2.681, 21.669], [8.788, 2.804, 19.248], [7.438, 4.387, 19.931], [5.597, 2.022, 14.18], [2.03, 0.833, 19.808], [9.506, 1.011, 14.697], [2.975, 6.618, 14.765], [5.817, 6.587, 13.751], [9.536, 4.229, 16.21], [2.015, 0.928, 14.107], [6.389, 4.308, 15.146], [1.551, 5.37, 11.428], [-0.116, 7.257, 16.369], [7.237, 8.141, 16.336], [8.369, 5.914, 14.778], [3.573, 0.891, 14.822], [7.354, 2.971, 17.689], [4.962, 3.022, 18.304], [2.108, 9.554, 17.622], [6.212, 9.523, 15.999], [9.163, 9.88, 15.115], [3.379, 5.523, 12.558], [3.07, 8.733, 15.548], [2.564, 5.451, 16.056], [4.824, 8.961, 17.038]]}, "notes_on_the_results": {"known_limit": "Where our DFT code holds a lanthanide's 4f shell in the core, it uses pslibrary's PAW files with an added f projector. That projector was set by agreement with VASP, so a repeat in VASP isn't wholly independent. "}, "run_times": ["melt and quench of 2 cells with the learned potential PET-MAD, 64 runs (166 atoms): 2,229 to 7,440 s each on 4 vCPUs (AMD EPYC, Intel Xeon).", "r²SCAN relaxation in our DFT code, 127 runs (166 atoms): 146 to 2,264 s each on 16 vCPUs (AMD EPYC, Intel Xeon).", "HSE06 single point in our DFT code, 4 runs (166 atoms): 524 to 1,050 s each on 16 vCPUs (AMD EPYC, Intel Xeon)."]}